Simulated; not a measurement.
{"formula": "Y3Al5O12", "space_group": "Ia-3d", "property": "relaxed structure and ground state", "method": {"name": "PBE+D3", "program": "dft", "in_general": "The crystal is relaxed with density functional theory in a plane-wave PAW code, using PBE+D3, with spin. That is PBE, a GGA functional, with the D3(BJ) correction for dispersion forces. DFT starts from a learned potential's guess (PET-MAD or PET-OMat) where that lies near the starting structure, and from the starting structure too where the guess goes far. A few collinear magnetic orders are tried wherever a moment survives, and the relaxation keeps the starting symmetry unless such an order lowers it. All this is at 0 K, for perfectly ordered crystals, without zero-point energy, spin–orbit coupling or a Hubbard U."}, "structure": {"cell": {"a": 12.03}, "sites": [["Y", "24c", 0.125, 0, 0.25], ["Al", "16a", 0, 0, 0], ["Al", "24d", 0.375, 0, 0.25], ["O", "96h", 0.0304, 0.0511, 0.649]], "relaxed_in": "PBE+D3", "starting_structure": "a measured one from the Crystallography Open Database", "before_relaxation": {"space_group": "Ia-3d", "cell": {"a": 12}, "sites": [["Y", "24c", 0.125, 0, 0.25], ["Al", "16a", 0, 0, 0], ["Al", "24d", 0.375, 0, 0.25], ["O", "96h", 0.0303, 0.0506, 0.6488]]}}, "values": {"volume_Å3_per_atom": 10.88, "density_g_per_cm3": 4.53, "formation_energy_eV_per_atom": -3.339, "band_gap_eV": 4.59, "least_direct_gap_eV": 4.59, "magnetic_order": "none"}, "measured": ["Measured at an unlisted temperature: a = 12.000 Å (Dobrzycki et al., Inorganic Chemistry, 2004; COD 4312143). The relaxed volume is 0.8% larger. In the measured cell, the relaxed fractional coordinates put every atom within 0.01 Å of its measured place."], "notes_on_the_results": {"notes": ["Relaxed Y₃Al₅O₁₂: space group Ia-3d, 80 atoms in the primitive cell, 10.88 Å³ per atom, 4.53 g/cm³", "Neighbours: Y has 8 O (4 at 2.31 and 4 at 2.44 Å). Al1 has 6 O at 1.93 Å [AlO₆ octahedron, angles 87 to 93°]. Al2 has 4 O at 1.77 Å [AlO₄ tetrahedron, angles 100 to 114°]. O has 2 Al at 1.77 and 1.93 Å (130° apart) and 2 Y at 2.31 and 2.44 Å. The shortest Y–Al distance is 3.01 Å, Al–Al 3.36 Å and Y–Y 3.68 Å.", "Formation energy: −3.339 eV per atom, from hcp Y (space group P6_3/mmc), fcc Al (space group Fm-3m) and O₂ molecules.", "Magnetism: no moments survive from a start with parallel spins.", "Band gap (PBE+D3): 4.59 eV, direct, at Γ."]}, "run_times": {"this_calculation": ["The learned potential PET-MAD, first guess at the structure, which DFT may not use (80 atoms): 15 s on 4 vCPUs (AMD EPYC).", "PBE+D3 single point, 2 runs (80 atoms): 9 s (3×3×3 k-mesh, spin-polarised) and 34 s (4×4×4 k-mesh) on 16 vCPUs.", "PBE+D3 relaxation (80 atoms, 3×3×3 k-mesh, 5 steps): 24 s on 16 vCPUs (AMD EPYC).", "PBE+D3 single point with band energies, 3 runs (80 atoms, 3×3×3 k-mesh): from 6 s (bands at 2 k-points) to 11 s (bands at 8 k-points) on 16 vCPUs, summing to 27 s.", "s-dftd3, D3 dispersion energies at several volumes (80 atoms): 1 s on 4 vCPUs (AMD EPYC).", "Together these used 26 vCPU-minutes."]}}